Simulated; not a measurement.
{"formula": "Cs2SiSe2S", "space_group": "C2/m", "property": "refractive index and optical absorption", "method": {"name": "r²SCAN+rVV10 by independent particles, moved to HSE06's gap, without excitons, local fields, phonons or spin–orbit coupling", "program": "dft", "known_error": "In our tests on 54 crystals with direct gaps over 1.2 eV, it missed the refractive index measured below the gap by 3% on average, while Abbe numbers were about a quarter too high, and absorption near the edge was often only half the measured."}, "notes": ["The onsets share the error of HSE06's gap. In our tests on 150 semiconductors to which it gave 1 to 4 eV, HSE06 missed the measured gap by 0.3 eV on average, and was up to about 1 eV too narrow in ionic ones.", "Coordinates of k are in the reciprocal axes of the conventional cell.", "The remaining notes are on the crystal's structure and ground state.", "The gap in r²SCAN+rVV10 is typically 20 to 30% too narrow, by our tests."], "structure": {"cell": {"a": 14.061, "b": 7.294, "c": 10.165, "beta": 125.83}, "sites": [["Cs", "4i", 0.0785, 0, 0.35], ["Cs", "4i", 0.2911, 0, 0.1831], ["Si", "4i", 0.3915, 0, 0.8285], ["Se", "4i", 0.214, 0, 0.7749], ["Se", "4i", 0.3958, 0, 0.614], ["S", "4g", 0, 0.2781, 0]], "relaxed_in": "r²SCAN+rVV10", "starting_structure": "a calculated one, made by putting other elements into a structure from the Materials Project or the Crystallography Open Database and relaxing it with the learned potential PET-OMat"}, "values": {"refractive_index_at_long_wavelengths": 1.97, "electronic_permittivity": 3.88, "refractive_index_at_589_nm": 2.04, "refractive_index_at_589_nm_by_polarisation": {"along b": 1.93, "at 56° from c": 2.07, "at 21° from a": 2.1}, "birefringence_at_long_wavelengths": 0.133, "birefringence_at_589_nm": 0.165, "abbe_number": 20, "onset_of_direct_absorption_at_1_per_μm_eV": 3.94, "onset_above_band_gap_eV": 0.34, "onset_of_direct_absorption_at_10_per_μm_eV": 4.25, "direct_absorption_at_589_nm_per_μm": 0, "efficiency_of_an_ideal_solar_cell_0.5_μm_thick_by_direct_absorption_percent": 0.1}, "ground_state": {"method": "r²SCAN+rVV10", "program": "dft", "energy_above_hull_meV_per_atom": 0, "magnetic_order": "none"}, "notes_on_the_results": {"notes": ["Every transition is moved up by 0.62 eV, which makes the least direct gap 3.69 eV, as in HSE06. The band gap in HSE06 is 3.61 eV, and without phonons nothing is absorbed between the two.", "The transition across r²SCAN+rVV10's least direct gap, at the zone-boundary point k = (1, 0, −0.5), is forbidden or nearly so: its Kane energy 2|p|²/m is under 0.01 eV. The first transition at that point whose mean Kane energy is 1 eV or more lies 0.95 eV higher.", "Some polarisation reaches 1 per μm at 3.88 eV, and at 4.17 eV all of them do, a spread of 0.29 eV. The first polarisation lies at 14° from c and the last along b, 90° apart.", "Up to 11 eV, the mean ε₂, smoothed by 0.1 eV, has peaks of 4.8 at 6.5 eV and 7.9 at 7.9 eV."]}, "run_times": {"this_property": ["HSE06 single point with band energies (12 atoms, 30 k-points, bands at 5 k-points): 20 s on 16 vCPUs (AMD EPYC).", "r²SCAN+rVV10 single point with independent-particle optics (12 atoms, 45 k-points, 133 bands, k·p interpolation between the k-points): 58 s on 4 vCPUs (AMD EPYC).", "r²SCAN+rVV10 single point with independent-particle optics (12 atoms, 45 k-points, 1 k-point for the optics, 30 empty bands): 49 s on 4 vCPUs (AMD EPYC).", "Together these used 12 vCPU-minutes."]}}